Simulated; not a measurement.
{"step": "SiH3N(CH3)2* → N(CH3)2* + SiH3*", "covered_by": "Si*, 21 in the cell, or 13.7 a nm²", "face": "NbSi₂(10-12)", "about": "Part of a network of reactions for the thermal atomic layer deposition of NbSi2 on itself. The slab was cut from the crystal at rev-vdW-DF2's lattice (a = 4.810, c = 6.607 Å), and is 7.6 Å thick, with its lowest 52% of atoms held and Si outermost. In rev-vdW-DF2 it had the lowest surface energy, by only 1 to 3%, of 24 endings of 6 low-index faces that aren't polar, each in its smallest cell, at chemical potentials midway between those of the film's equilibria with its two neighbouring solids. In rev-vdW-DF2's tests of this slab with Cl, CO and an adatom, a finer k-mesh than the energies' moved an energy of adsorption by up to 0.006 eV (0.5%), a wider cell (where the site was the same) by 0.01 eV (1.0%), and more held layers by 0.03 eV (2.5%), where the percentages are of those energies' mean size.", "method": "Plane-wave PAW DFT in our DFT code. rev-vdW-DF2 made the structures and vibrations, from starts that learned potentials proposed, and r²SCAN+rVV10, optB88-vdW and RPBE are single points on those structures. optB88-vdW is close kin to rev-vdW-DF2, so their agreement shows little. RPBE has no dispersion, so it binds large fragments too weakly, to the slab and to each other. A star marks what is adsorbed. Energies are electronic, with no zero-point energy unless they say so. PET-MAD ran with D3 dispersion. The slab is Nb27Si60, with its lowest 45 atoms held, in a cell of 1.53 nm² by 27.5 Å, with a dipole correction. Its k-mesh is 2×2 shifted for structures and 3×3 shifted for energies, which are extrapolated from a Gaussian smearing of 0.2 eV. Each energy had a search for lower electronic states. rev-vdW-DF2's also tested for a magnet, and the other methods have spin only where it found one. In a bond or a structure the slab's atoms are marked (s) and the layer's (l), and z is from the slab's highest atom under the layer alone. Atoms count as bonded within 1.22 times the sum of their covalent radii plus 0.1 Å, and hollows of different stacking aren't told apart. Wavenumbers are with the slab held still, so by the reduced mass the stretch of a bond to one of its atoms is too low, by up to about half where that atom is much the lighter. The layer is held still too, so the stretch of a heavy atom's bond to one of its light atoms can be several times too low. The layer serves as the surface. Its atoms stay near their places in the lowest arrangement found in which all touch the slab, and none of the slab's moves by over about 1.8 Å. Each energy is taken against that layer alone. Whatever the equation names is added to the whole layer. Whether such a layer would form, or last at a process's temperature, isn't tested here. Each reactant and product is at its lowest found, in a cell of its own with the whole layer. But SiH3N(CH3)2* was sought by landing the free molecule, so a lower form may lie behind a barrier. A path may pass through such a form, and the values still count from the given one.", "the_layer_alone_in_rev-vdW-DF2": {"copies_by_their_bonds": {"Si to 1 Nb and 1 Si": 9, "Si to 1 Si": 4, "Si to 2 Nb and 2 Si": 2, "Si to 1 Nb and 3 Si": 2, "Si to 1 Nb and 2 Si": 2, "Si to 2 Nb and 1 Si": 1, "Si to 2 Si": 1}, "contacts_of_bonding_length_between_copies": {"Si–Si": 29}}, "search": "The learned potential PET-MAD began 18 scans and 40 guesses with the bonds half made, and refined the lowest. DFT tried 3 of its lowest paths, and a lower one may exist. Moves between sites are taken to be faster than the step.", "known_errors": ["Against 15 barriers of small molecules on Ru, Rh, Ir and NiAl, derived from measurements (three are those of functionals that match molecular beams, one of them RPBE), the mean absolute error was 0.41 eV (46% of the mean size) in rev-vdW-DF2, 0.50 (55%) in r²SCAN+rVV10, 0.35 (39%) in optB88-vdW and 0.16 (18%) in RPBE. On average rev-vdW-DF2 put the 7 from the gas 0.56 eV (77%) too low, the 5 splittings on the surface 0.29 eV (31%) too low and the 3 recombinations 0.28 eV (22%) too high. In rev-vdW-DF2, 29 differences between them of over 0.2 eV (0.87 on average) were 58% off, and 86% had the right sign. So rev-vdW-DF2 missed our pass mark (0.2 eV and 25%, with differences under 50% off and 85% right in sign). RPBE met it. Trends between faces are barely tested. No measured case had a halogen, a precursor or a large ligand, or was on Mo or a silicide.", "That check is of clean faces. Among spectators only two values were checked, water's binding among O on Ru and CO's barrier to burning among O on Rh (with 0.44 of a layer, against the measured 0.5), and the mean absolute error was 0.18 eV (20% of the mean size) in rev-vdW-DF2, 0.33 (37%) in r²SCAN+rVV10, 0.18 (21%) in optB88-vdW and 0.27 (30%) in RPBE. These are too few for a pass.", "A lower arrangement may exist. A fragment that is no step's reactant has seldom had such a start.", "Of 161 random states and tops on covered faces, a search twice as long from another seed found one lower by over 0.1 eV for 29 (18%), by 1.12 eV at most, and only a higher one for 25. It found one for 1 of the 2 that had none.", "In 14 random cases with no spin in the narrower cells, VASP's r²SCAN+rVV10 gave the saddles' heights over their two ends within 0.008 eV of this program's on average (1.0% of their mean size), and 0.04 eV at worst."], "outcome": "The top is a saddle that was converged on DFT's forces, with a negative curvature along its mode. DFT relaxations from its two sides gave the structures before and after it. Those could stop at 0.05 eV/Å, so either may be a shelf and no true minimum.", "top_above_the_reactants_eV": {"covered": {"rev-vdW-DF2": 0.55, "r²SCAN+rVV10": 0.55, "optB88-vdW": 0.56, "RPBE": 0.55, "range": "0.01 eV, 2% of their mean size (0.01 eV without RPBE)"}, "clean": {"rev-vdW-DF2": 0.31, "r²SCAN+rVV10": 0.38, "optB88-vdW": 0.31, "RPBE": 0.35}}, "top_above_the_free_molecule_eV": {"covered": {"rev-vdW-DF2": -0.4, "r²SCAN+rVV10": -0.56, "optB88-vdW": -0.47, "RPBE": 0.59, "range": "1.15 eV, 228% of their mean size (0.16 eV without RPBE)", "signs": "differ, but only by RPBE's"}, "clean": {"rev-vdW-DF2": -1.4, "r²SCAN+rVV10": -1.45, "optB88-vdW": -1.21, "RPBE": -0.21}}, "top_above_the_products_eV": {"covered": {"rev-vdW-DF2": 1.05, "r²SCAN+rVV10": 1.12, "optB88-vdW": 1.15, "RPBE": 1.39, "range": "0.34 eV, 29% of their mean size (0.10 eV without RPBE)"}, "clean": {"rev-vdW-DF2": 0.59, "r²SCAN+rVV10": 0.69, "optB88-vdW": 0.72, "RPBE": 0.58}}, "reaction_energy_eV": {"covered": {"rev-vdW-DF2": -0.5, "r²SCAN+rVV10": -0.57, "optB88-vdW": -0.59, "RPBE": -0.84, "range": "0.34 eV, 54% of their mean size (0.09 eV without RPBE)", "signs": "agree"}, "clean": {"rev-vdW-DF2": -0.28, "r²SCAN+rVV10": -0.3, "optB88-vdW": -0.41, "RPBE": -0.23}}, "rise_of_the_top_from_the_clean_face_eV": {"rev-vdW-DF2": 0.99, "r²SCAN+rVV10": 0.89, "optB88-vdW": 0.74, "RPBE": 0.8, "range": "0.25 eV, 29% of their mean size (0.25 eV without RPBE)", "signs": "agree"}, "rates": {"about": "By transition-state theory, at kT/h over the highest in free energy of the top and the two sides, with no tunnelling, diffusion or count of equivalent paths. Where two fragments meet, a constant is per site, and is to be multiplied by both coverages. The adsorbate's atoms vibrate harmonically on a rigid slab, with imaginary modes and those under 50 cm⁻¹ raised to that, which understates the entropy of what is loosely bound. They leave out the layer's own vibrations and the entropy of its arrangements.", "°C": [200, 300, 400], "forward": {"rev-vdW-DF2_zero_point_change_to_the_top_eV": -0.04, "rev-vdW-DF2_prefactor_over_the_top_at_300_°C_per_s": "2.1e+12", "log10_rate_constant_per_s": {"rev-vdW-DF2": [6.9, 7.8, 8.5], "r²SCAN+rVV10": [6.8, 7.8, 8.5], "optB88-vdW": [6.8, 7.8, 8.5], "RPBE": [6.9, 7.9, 8.5], "range": [0.1, 0.1, 0.0], "range_without_RPBE": [0.1, 0.0, 0.0]}}, "backward": {"rev-vdW-DF2_zero_point_change_to_the_top_eV": 0.04, "rev-vdW-DF2_prefactor_over_the_top_at_300_°C_per_s": "6.8e+10", "log10_rate_constant_per_s": {"rev-vdW-DF2": [-0.7, 1.2, 2.6], "r²SCAN+rVV10": [-1.5, 0.6, 2.1], "optB88-vdW": [-1.8, 0.4, 1.9], "RPBE": [-4.4, -1.8, 0.1], "range": [3.7, 3.0, 2.5], "range_without_RPBE": [1.1, 0.8, 0.7]}}, "from_the_gas": {"about": "Of an ideal gas that is trapped at every collision, and then either leaves or takes this step, on 15 sites a nm².", "collisions_per_site_and_s_at_10_Pa": [9300.0, 8500.0, 7800.0], "log10_chance_per_collision": {"rev-vdW-DF2": [-2.0, -2.6, -3.0], "r²SCAN+rVV10": [-0.5, -1.2, -1.8], "optB88-vdW": [-1.3, -2.0, -2.5], "RPBE": [-12.6, -11.4, -10.4], "range": [12.1, 10.2, 8.6], "range_without_RPBE": [1.5, 1.4, 1.2]}}}, "in_rev-vdW-DF2": {"apart": {"SiH3N(CH3)2*": "N to 1 Si", "N(CH3)2*": "N to 1 Si", "SiH3*": "Si to 1 Si"}, "along_the_path": {"before": {"eV_against_the_top_on_the_structures_mesh": -0.54, "parting_N5–Si10_Å": 1.84, "bonded": "N to 1 Si"}, "top": {"eV_against_the_top_on_the_structures_mesh": 0.0, "parting_N5–Si10_Å": 2.08, "bonded": "N to 1 Si; Si to 1 Si"}, "after": {"eV_against_the_top_on_the_structures_mesh": -0.74, "parting_N5–Si10_Å": 3.65, "bonded": "N to 1 Si; Si to 1 Si"}}, "at_the_top": {"bonds_to_the_slab_Å": {"N5–Si(l)": [1.89], "Si10–Si(l)": [2.67]}, "own_bonds_Å": {"C1–N5": 1.49, "N5–C6": 1.48, "N5–Si10": 2.08, "Si10–H11": 1.51, "Si10–H12": 1.52, "Si10–H13": 1.49}, "bader_charge_e": -0.34, "bader_charges_e": {"C1": 0.28, "N5": -1.43, "C6": 0.28, "Si10": 2.33}, "work_function_eV": {"the_layer_alone": 4.68, "with_it": 4.15}, "wavenumbers_cm-1": "154i 72 84 111 206 219 230 265 273 289 308 411 489 538 700 829 876 896 1004 1049 1065 1103 1139 1203 1379 1404 1421 1431 1441 1448 1967 2039 2153 2925 2928 2989 2999 3004 3024", "structure_Å": "C1 0.00 0.00 4.94; H2 0.36 0.87 4.36; H3 -0.35 0.35 5.92; H4 0.83 -0.71 5.08; N5 -1.12 -0.65 4.22; C6 -1.62 -1.79 5.03; H7 -0.81 -2.53 5.19; H8 -1.96 -1.42 6.01; H9 -2.46 -2.28 4.52; Si10 -2.65 0.74 4.08; H11 -2.51 0.86 5.58; H12 -3.28 2.09 3.78; H13 -3.68 -0.28 3.72; Si(l) -0.69 -1.02 2.42; Si(l) -1.47 1.05 1.69"}}, "notes": ["SiH3N(CH3)2* is bound differently on the clean face (N to 1 Si; Si to 2 Nb and 1 Si; H to 1 Nb (×2)), so the two faces' values are of unlike states.", "SiH3N(CH3)2* is taken as it lands from the gas, with no full bond from its Si to the slab. A form with one may be much lower, and may be the one in which it lands on another face."], "doubts": ["Some of these results are doubtful; see the notes after them."], "notes_on_the_results": {"doubts": ["SiH3N(CH3)2* moves distant atoms of the slab or the layer by up to 0.54 Å, so its energy may include a change of the face itself.", "In rev-vdW-DF2 2 of 3 starts of SiH3N(CH3)2* on the clean face didn't stay as they were. The lowest of those became SiH2N(CH3)2* + H*, 0.33 eV below the given state, which may be short-lived.", "On PET-MAD 14 of 112 starts of SiH3N(CH3)2* on the clean face broke up, so it may split as it lands. Its state is only the lowest that stayed whole.", "N(CH3)2* moves distant atoms of the slab or the layer by up to 0.54 Å, so its energy may include a change of the face itself.", "The top moves an atom of the slab or the layer by 1.06 Å, so it doesn't simply lie on the face as that was cut."]}, "run_times": ["a search for a fragment's layers with the learned potential PET-MAD (120 atoms): 4,608 s on 16 vCPUs (AMD EPYC).", "anneals by molecular dynamics, and relaxations with a learned potential, and not DFT (108 atoms): 109 s on one shared H100.", "relaxations with a learned potential, and not DFT (108 atoms): 1 s on one shared H100.", "rev-vdW-DF2 relaxation of a slab in our DFT code, 5 runs (108 atoms): 69 to 193 s each on 16 vCPUs (AMD EPYC, Intel Xeon).", "rev-vdW-DF2 single point on a slab in our DFT code, with a search for lower electronic states, 4 runs (108 to 121 atoms): 25 to 279 s each on 16 vCPUs (AMD EPYC).", "a search for a fragment's poses with the learned potential PET-MAD (121 atoms): 855 s on 16 vCPUs (AMD EPYC).", "a search for a step's saddles with the learned potential PET-MAD (121 atoms): 1,832 s on 16 vCPUs (AMD EPYC).", "rev-vdW-DF2 search for a saddle and its ends in our DFT code, with the learned potential PET-MAD choosing the steps (121 atoms): 2,334 s on 16 vCPUs (Intel Xeon).", "r²SCAN+rVV10 single point on a slab in our DFT code, with a search for lower electronic states, 2 runs (108 to 121 atoms): 203 to 526 s each on 16 vCPUs (AMD EPYC, Intel Xeon).", "optB88-vdW single point on a slab in our DFT code, with a search for lower electronic states, 2 runs (108 to 121 atoms): 65 to 140 s each on 16 vCPUs (AMD EPYC, Intel Xeon).", "RPBE single point on a slab in our DFT code, with a search for lower electronic states, 2 runs (108 to 121 atoms): 79 to 109 s each on 16 vCPUs (Intel Xeon).", "rev-vdW-DF2 force constants of an adsorbate by finite differences in our DFT code, 3 runs (121 atoms): 446 to 709 s each on 16 vCPUs (AMD EPYC, Intel Xeon)."]}